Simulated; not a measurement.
{"formula": "KNaSnS2", "space_group": "C2/m", "property": "refractive index and optical absorption", "method": {"name": "r²SCAN+rVV10 by independent particles, moved to HSE06's gap, without excitons, local fields, phonons or spin–orbit coupling", "program": "dft", "known_error": "In our tests on 54 crystals with direct gaps over 1.2 eV, it missed the refractive index measured below the gap by 3% on average, while Abbe numbers were about a quarter too high, and absorption near the edge was often only half the measured."}, "notes": ["Local fields would lower the index and the absorption most for light polarised perpendicular to its layers. In our tests on four layered semiconductors, that index less the one within the layers was 0.2 to 0.6 too high, so a large birefringence may be half the real one, and a small one many times too small or of the wrong sign.", "The onsets share the error of HSE06's gap. In our tests on 150 semiconductors to which it gave 1 to 4 eV, HSE06 missed the measured gap by 0.3 eV on average, and was up to about 1 eV too narrow in ionic ones.", "The remaining notes are on the crystal's structure and ground state.", "The gap in r²SCAN+rVV10 is typically 20 to 30% too narrow, by our tests."], "caution": "The crystal's structure or ground state is in some doubt; see the notes after the results.", "values": {"refractive_index_at_long_wavelengths": 2.19, "electronic_permittivity": 4.81, "refractive_index_at_589_nm": 2.39, "refractive_index_at_589_nm_by_polarisation": {"perpendicular to the bc plane": 2.27, "along b": 2.41, "along c": 2.49}, "birefringence_at_long_wavelengths": 0.151, "birefringence_at_589_nm": 0.222, "abbe_number": null, "onset_of_direct_absorption_at_1_per_μm_eV": 2.35, "onset_above_band_gap_eV": 0.03, "onset_of_direct_absorption_at_10_per_μm_eV": 3.19, "direct_absorption_at_589_nm_per_μm": 0, "efficiency_of_an_ideal_solar_cell_0.5_μm_thick_by_direct_absorption_percent": 14.8}, "structure": {"cell": {"a": 20.026, "b": 3.94, "c": 7.206, "beta": 103.07}, "sites": [["K", "4i", 0.0678, 0, 0.2871], ["Na", "4i", 0.2507, 0, 0.7324], ["Sn", "4i", 0.4017, 0, 0.2048], ["S", "4i", 0.161, 0, 0.9978], ["S", "4i", 0.3381, 0, 0.4555]], "relaxed_in": "r²SCAN+rVV10", "starting_structure": "a calculated one from the Alexandria database"}, "ground_state": {"method": "r²SCAN+rVV10", "program": "dft", "energy_above_hull_meV_per_atom": 59, "magnetic_order": "none"}, "notes_on_the_results": {"notes": ["Every transition is moved up by 0.47 eV, which makes the least direct gap 2.33 eV, as in HSE06. That is also its band gap, to within 0.02 eV.", "The transition across r²SCAN+rVV10's least direct gap, at Γ, is weak: its Kane energy 2|p|²/m is 0.74 eV, as a mean over polarisations. The first transition at that point whose mean Kane energy is 1 eV or more lies 1.32 eV higher.", "Some polarisation reaches 1 per μm at 2.33 eV, and at 2.69 eV all of them do, a spread of 0.36 eV. The first polarisation lies perpendicular to the ab plane and the last along b, 90° apart.", "Up to 9 eV, the mean ε₂, smoothed by 0.1 eV, has peaks of 6.0 at 5.6 eV and 5.3 at 7.2 eV.", "The mean index rises by 0.1825 from 656 to 486 nm, for an Abbe number of 7.6, which doesn't count, since the crystal absorbs at or near those wavelengths.", "Sunlight (AM1.5G) offers 8.6 mA/cm² above the band gap of 2.32 eV, of which a film 500 nm thick on a mirror, with no reflection at its front, absorbs 7.9. With only the radiative loss of a perfect absorber with that gap, a film's efficiency would be 14.8%.", "The remaining notes are on the crystal's structure and ground state.", "The crystal's relaxation moved far from the starting structure."]}, "run_times": {"this_property": ["HSE06 single point with band energies (10 atoms, 36 k-points, bands at 6 k-points): 13 s on 16 vCPUs (Intel Xeon).", "r²SCAN+rVV10 single point with independent-particle optics (10 atoms, 60 k-points, 30-point k-mesh for the optics, 94 bands, k·p interpolation between the k-points): 54 s on 4 vCPUs (Intel Xeon).", "r²SCAN+rVV10 single point with independent-particle optics (10 atoms, 60 k-points, 1 k-point for the optics, 19 empty bands): 29 s on 4 vCPUs (Intel Xeon).", "Together these used 9.0 vCPU-minutes."]}}